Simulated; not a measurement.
{"formula": "C24H27N3O8SZn", "space_group": "P1", "property": "orbital make-up of the electronic states", "method": {"name": "r²SCAN+rVV10, with Löwdin's projections of the states", "program": "our DFT code", "known_error": "In our tests on 61 crystals, our DFT code and VASP agreed within 0.05 eV on a centre and 1 point on a share nine times in ten, but another choice of orbitals often changes a share by 10 to 60% of itself, and typically moves a centre by 0.1 eV, or by 0.3 for an early metal's d and 0.7 for a metal's p."}, "notes": ["Our DFT code projects the states on free atoms' orbitals, made orthogonal by Löwdin's method, and our own script averages over energy, so counts and shares are approximate.", "A shell's centre is the mean energy of the middle 80% of its filled states, over all its element's atoms, and its marks are the means around their 10% and 90% points. Its count includes its share of the bonds, so a formally empty shell has one too.", "What a shell has below the lowest energy that is counted, as in the 2s bands of N, O and F, is left out, so its count can be short.", "In our tests against measurement (in arXiv:1505.05245 and arXiv:2007.11150), r²SCAN put the d states of Zn and Cd 1.6 to 3.2 eV too high.", "Energies are from the valence-band top, and states are counted down to −12 eV, or −17 for Zn 3d. A shell may have gaps between its marks, so its centre is a mean and needn't be a level. Weight in a distant band can pull a mark far out, and the centre too.", "The shares of the highest filled and the lowest empty state are means over any states that are degenerate with them. Those within 0.3 eV can differ, since a flatter band nearby can outweigh that state.", "The rest of the states lies in shells that aren't named, such as most elements' outer s, or in no orbital, as between the atoms. Most metals' empty p shells aren't projected on, so their neighbours' counts and shares take in part of that weight.", "The remaining notes are on the crystal's structure and ground state.", "The gap in r²SCAN+rVV10 is typically 20 to 30% too narrow, by our tests."], "structure": {"cell": {"a": 5.695, "b": 9.082, "c": 11.411, "alpha": 82.53, "beta": 85.12, "gamma": 89.68}, "sites": [["N", "1a", -0.0046, -0.0044, 0.0053], ["N", "1a", 0.0595, 0.7015, 0.3264], ["N", "1a", 0.5926, 0.6242, 0.9291], ["H", "1a", 0.0057, 0.1198, 0.2435], ["H", "1a", 0.1849, 1.0017, 0.6446], ["H", "1a", 0.2072, 0.3679, 0.0825], ["H", "1a", 0.2632, 0.3972, 0.6757], ["H", "1a", 0.2752, 0.083, 0.2228], ["H", "1a", 0.2564, 0.551, 0.9068], ["H", "1a", 0.4283, 0.2398, 0.5185], ["H", "1a", 0.3074, 0.2642, 0.8304], ["H", "1a", 0.3134, 0.098, 0.0181], ["H", "1a", 0.2707, 0.7804, 0.7823], ["H", "1a", 0.3731, 0.7865, 0.3685], ["H", "1a", 0.412, 0.5978, 0.5437], ["H", "1a", 0.3171, 0.1326, 0.4185], ["H", "1a", 0.4649, 0.3398, -0.009], ["H", "1a", 0.4271, 0.4337, 0.2367], ["H", "1a", 0.6205, 0.1811, 0.4029], ["H", "1a", 0.572, 0.8251, 0.1708], ["H", "1a", 0.6332, 0.9836, 0.203], ["H", "1a", 0.6742, 0.495, 0.1394], ["H", "1a", 0.7235, 0.6367, 0.983], ["H", "1a", 0.6433, 0.0644, 0.7832], ["H", "1a", 0.6748, 0.908, 0.9751], ["H", "1a", 0.8753, 0.9858, 0.4653], ["H", "1a", 0.7949, 0.2558, 0.6326], ["H", "1a", 0.7512, 0.5992, 0.2985], ["H", "1a", 0.7625, 0.4034, 0.4679], ["H", "1a", 0.9658, 0.7651, 0.6055], ["Zn", "1a", 0.025, 0.8597, 0.1737], ["C", "1a", 0.0896, 0.4831, 0.5228], ["C", "1a", 0.1098, 0.379, 0.6292], ["C", "1a", 0.163, 0.1869, 0.8578], ["C", "1a", 0.1674, 0.0938, 0.9633], ["C", "1a", 0.2417, 0.6996, 0.3937], ["C", "1a", 0.2311, 0.6737, 0.0516], ["C", "1a", 0.2634, 0.5934, 0.4908], ["C", "1a", 0.3562, 0.95, 0.6359], ["C", "1a", 0.3624, 0.5647, 0.9798], ["C", "1a", 0.3836, 0.4116, 0.0525], ["C", "1a", 0.4046, 0.8258, 0.7141], ["C", "1a", 0.471, 0.1485, 0.4667], ["C", "1a", 0.5246, 0.0108, 0.5466], ["C", "1a", 0.5353, 0.4108, 0.1567], ["C", "1a", 0.6263, 0.7609, 0.7026], ["C", "1a", 0.6563, 0.2631, 0.1867], ["C", "1a", 0.7434, 0.9418, 0.5353], ["C", "1a", 0.7949, 0.8173, 0.6131], ["C", "1a", 0.7948, 0.0763, 0.8327], ["C", "1a", 0.8122, 0.988, 0.94], ["C", "1a", 0.8948, 0.595, 0.3551], ["C", "1a", 0.9023, 0.4855, 0.4507], ["C", "1a", 0.9529, 0.273, 0.6762], ["C", "1a", 0.9724, 0.1798, 0.7885], ["O", "1a", 0.0108, 0.6631, 0.0698], ["O", "1a", 0.1228, 0.0355, 0.253], ["O", "1a", 0.3455, 0.7719, 0.0933], ["O", "1a", 0.5472, 0.1463, 0.171], ["O", "1a", 0.5684, 0.4782, 0.76], ["O", "1a", 0.6726, 0.8747, 0.2191], ["O", "1a", 0.8548, 0.2642, 0.226], ["O", "1a", 0.9483, 0.5938, 0.796], ["S", "1a", 0.6953, 0.5994, 0.7968]], "relaxed_in": "r²SCAN+rVV10", "starting_structure": "a measured one from the Crystallography Open Database"}, "values": {"filled_shells": {"N 2p": {"electrons_per_atom": 3.7, "centre_eV": -4.28, "lower_mark_eV": -9.6, "upper_mark_eV": -0.5}, "H 1s": {"electrons_per_atom": 0.6, "centre_eV": -5.46, "lower_mark_eV": -9.6, "upper_mark_eV": -2.6}, "Zn 3d": {"electrons_per_atom": 10.0, "centre_eV": -3.98, "lower_mark_eV": -5.3, "upper_mark_eV": -2.1}, "C 2p": {"electrons_per_atom": 2.8, "centre_eV": -4.59, "lower_mark_eV": -9.1, "upper_mark_eV": -1.0}, "O 2p": {"electrons_per_atom": 4.8, "centre_eV": -3.29, "lower_mark_eV": -7.2, "upper_mark_eV": -0.5}, "S 3p": {"electrons_per_atom": 1.5, "centre_eV": -6.89, "lower_mark_eV": -9.4, "upper_mark_eV": -4.0}}, "shares_within_0.3_eV_of_the_valence_band_top_percent": {"O 2p": 37, "C 2p": 36, "N 2p": 17, "Zn 3d": 4, "H 1s": 2, "the rest": 4}, "shares_within_0.3_eV_of_the_conduction_band_bottom_percent": {"C 2p": 77, "N 2p": 19, "the rest": 3}, "shares_of_the_highest_filled_state_percent": {"N 2p": 30, "O 2p": 29, "C 2p": 25, "Zn 3d": 7, "H 1s": 2, "the rest": 6}, "shares_of_the_lowest_empty_state_percent": {"C 2p": 76, "N 2p": 20, "the rest": 3}}, "ground_state": {"method": "r²SCAN+rVV10", "program": "our DFT code", "energy_above_hull_meV_per_atom": 188, "magnetic_order": "none"}, "notes_on_the_results": {"notes": ["The remaining notes are on the crystal's structure and ground state.", "Its volume ends 6% smaller than in the measured structure from which it began. The calculation leaves out thermal and zero-point expansion."]}, "run_times": {"this_property": ["Our DFT code, r²SCAN+rVV10 single point with density of states (64 atoms, 45 k-points, 300-point k-mesh for the density of states): 5.8 min on 16 vCPUs (AMD EPYC)."]}}